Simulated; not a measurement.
{"formula": "HfNi", "space_group": "Cmcm", "property": "Bader charges", "method": {"name": "r²SCAN, with Bader's analysis of the density", "program": "our DFT code", "known_error": "In our tests on over 100 crystals, our DFT code's and VASP's mean charges of an element differed by 0.01 e in the median, and by about 0.3 e at most, in perchlorates, where our DFT code's match a calculation with all the electrons."}, "notes": ["A Bader charge is not an oxidation state: in a salt it's usually smaller, and in an alloy it also counts how the atoms share the space.", "Our own script averages the atoms' charges, and gives any maximum of the density on a bond between two like atoms of a non-metal or metalloid to those atoms.", "Electrons between the atoms, as in an electride, count as an atom's unless the density has a maximum there.", "The values leave out spin–orbit coupling."], "values": {"mean_charges_e": {"Hf": 1.49, "Ni": -1.49}, "mean_basin_volumes_Å3": {"Hf": 14.3, "Ni": 17.7}}, "structure": {"cell": {"a": 3.214, "b": 9.832, "c": 4.046}, "sites": [["Hf", "4c", 0, 0.1395, 0.25], ["Ni", "4c", 0, 0.4163, 0.25]], "relaxed_in": "r²SCAN", "starting_structure": "a calculated one from the Materials Project"}, "ground_state": {"method": "r²SCAN", "program": "our DFT code", "energy_above_hull_meV_per_atom": 0, "magnetic_order": "none"}, "run_times": {"this_property": ["Our DFT code, r²SCAN single point with Bader charges (4 atoms, 3,300 k-points): 29 s on 4 vCPUs (AMD EPYC)."]}}